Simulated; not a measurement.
{"material": "Pm-3m ScPt₃(100) on Pnnm CuSe₂(101)", "family": "joints between two conductors", "design": {"substrate": "CuSe2", "film": "ScPt3", "fit": 1}, "method": "One abrupt interface between two stoichiometric slabs in vacuum, at 0 K, with the film strained to the substrate. Indices are on the axes of each space group's standard setting. Each crystal was relaxed beforehand in r²SCAN+rVV10 in VASP. The learned potential PET-MAD ranked its faces and endings, and with D3 chose the arrangement, and but for magnetic metals and some other magnets set the film's thinning and inner displacements and each slab's far face, which DFT holds as they are. r²SCAN+rVV10 in our DFT code (PAW, 480 eV, dipole correction) relaxed up to 6 Å on each side of the interface, and the same atoms of each slab alone, for up to three pairs of endings. The values are those of the pair with the highest work of separation less the cost of its two cuts, which is the potential's less what the bare slabs gain in DFT.", "check_against_measurements": {"summary": "The works were compared with published values for 30 pairs. The 6 pairs of solid elements, whose values rest on estimated surface energies, were 0.27 J/m² off (root mean square), but the 24 of a metal on a carbide, nitride or boride, mostly measured as liquid drops and then raised by 28% (the median by which the solid metals' calculated surface energies exceed their liquids' measured surface tensions), were 1.3 J/m² too high on average, and their differences hardly beat predicting none (1.15 against 1.26 J/m²). The work functions of 41 faces, nearly all of elements, were 0.31 eV off, and 0.11 eV too low on average. Works between other compounds, and the distance, are unchecked. About a fifth of the library was added after this comparison: most of its magnets, ordered alloys and semimetals, every crystal of over 24 atoms, and those with Pr, Nd or a noble gas.", "properties": {"work of separation": {"bar": "missed, with an error in a change of 1.18 J/m², against a bar of 0.45 and 1.44 for predicting no change", "least_change_taken_as_resolved": "1.45 J/m²"}, "contact potential": {"bar": "missed, with an error in a change of 0.41 eV, against a bar of 0.30 and 0.82 for predicting no change", "least_change_taken_as_resolved": "0.45 eV"}}}, "warnings": ["Nothing tests how far the two crystals would react in time, or whether this interface could be grown. Other faces, endings or oxygen contents can give very different values."], "caution": "Some of these results are doubtful; see the notes after them.", "substrate": {"formula": "CuSe2", "space_group": "Pnnm", "lattice_lengths_A": [5.006, 6.195, 3.737], "face": "(101)", "cells_in_the_ending": 1, "outer_planes_before_relaxing": "Se₂, Cu₂ at 0.6 Å, Se₂ at 1.1 Å, Se₂ at 3.0 Å", "on_the_relaxed_bare_face": "each element's outermost atom lies at a depth of 0.0 Å for Se and 0.7 Å for Cu", "bare_work_function_eV": 5.25}, "film": {"formula": "ScPt3", "space_group": "Pm-3m", "lattice_lengths_A": [3.973, 3.973, 3.973], "face": "(100)", "cells_in_the_ending": 1, "outer_planes_before_relaxing": "ScPt, Pt₂ at 2.0 Å", "on_the_relaxed_bare_face": "each element's outermost atom lies at a depth of 0.0 Å for Sc and 0.1 Å for Pt", "note": "The lattice lengths are the unstrained crystal's, and the bare levels the strained film's.", "bare_work_function_eV": 4.66}, "fit": "5 cells of ScPt₃(100) on 2 of CuSe₂(101), with [02-1] along [1-1-1], in 77.4 Å² and 108 atoms; the film is strained by −0.6% and −1.4% in the plane and +1.2% along its normal", "values": {"work_of_separation_J_per_m2": 2.5, "shortest_distance_across_A": 2.4, "contact_potential_eV": -0.59}, "standard_errors": {}, "definitions": {"work_of_separation_J_per_m2": "The energy to part the interface into two relaxed slabs, with the film still strained.", "shortest_distance_across_A": "The shortest distance between an atom of the substrate and one of the film.", "contact_potential_eV": "The film's work function less the substrate's, on the bare faces that join."}, "search": ["the learned potential PET-MAD, with D3's dispersion, relaxed 32 placings of 2 pairs of endings, and has a work of separation of 2.59 J/m² for this one", "CuSe₂ ends, before relaxing and in one cell of its face, in Se₂, Cu₂ at 0.6 Å, Se₂ at 1.1 Å, Se₂ at 3.0 Å", "ScPt₃ ends, before relaxing and in one cell of its face, in ScPt, Pt₂ at 2.0 Å"], "other_endings": ["in the same DFT with ScPt₃ ending in Pt₂, ScPt at 2.0 Å, which ranks 0.43 J/m² behind: contact potential +0.02 eV and work of separation 2.05 J/m², with a bare work function of 5.26 eV for ScPt₃ and Pt–Se nearest across (its joined cell's furthest atom, of Cu, moved 1.23 Å; less sure, for a rearranged joined cell)"], "bonding": "shortest distance across 2.40 Å (Pt–Se, the film's atom first); contacts within 1.17 times their covalent radii and 0.7 Å of both atoms' shortest: Pt–Se 10.3 per nm² at 2.40–2.56 Å, Sc–Se 14.2 per nm² at 2.60–3.20 Å, Pt–Cu 1.3 per nm² at 2.69 Å, Sc–Cu 1.3 per nm² at 3.12 Å", "structure": {"cell_A": [[6.195, 6.247, 0.0], [-6.195, 6.247, 0.0], [0.0, 0.0, 35.84]], "symbols": "Se Se Cu Cu Se Se Se Se Cu Cu Se Se Se Se Cu Cu Se Se Se Se Cu Cu Se Se Se Se Cu Cu Se Se Se Se Cu Cu Se Se Se Se Cu Cu Se Se Se Se Cu Cu Se Se Pt Pt Sc Pt Pt Pt Sc Pt Pt Pt Sc Pt Pt Pt Sc Pt Pt Pt Sc Pt Pt Pt Sc Pt Pt Pt Sc Pt Pt Pt Sc Pt Pt Pt Sc Pt Pt Pt Sc Pt Pt Pt Sc Pt Pt Pt Sc Pt Pt Pt Sc Pt Pt Pt Sc Pt Pt Pt Sc Pt", "substrate_atoms": 48, "positions_from_the_learned_potential_A": [[2.35, 5.9, 6.77], [0.74, 2.77, 6.77], [0.12, 0.47, 7.54], [2.97, 3.6, 7.55], [-2.35, 7.44, 7.78], [-0.75, 10.56, 7.77], [2.35, 3.69, 9.91], [-5.45, 6.81, 9.91], [-0.05, 4.45, 10.31], [-3.05, 7.58, 10.31], [3.83, 5.2, 10.93], [-0.73, 8.32, 10.93], [-3.85, 7.66, 12.94], [0.73, 4.58, 12.92], [-0.02, 2.2, 13.42], [3.12, 5.34, 13.42], [-2.34, 9.19, 13.93], [5.53, 6.07, 14.12], [2.4, 5.64, 16.16], [0.82, 2.41, 16.09], [-6.08, 6.26, 16.52], [2.96, 3.36, 16.17], [-2.64, 7.42, 17.55], [-1.02, 10.04, 17.03], [-3.84, 5.9, 6.77], [0.74, 9.02, 6.77], [0.12, 6.72, 7.54], [-3.22, 3.6, 7.55], [3.84, 7.44, 7.78], [-0.75, 4.31, 7.77], [2.35, 9.94, 9.91], [0.75, 6.81, 9.91], [-0.05, 10.69, 10.31], [3.14, 7.58, 10.31], [-2.37, 5.2, 10.93], [-0.73, 2.07, 10.93], [2.36, 7.7, 12.92], [0.77, 10.79, 13.03], [-0.0, 8.43, 13.26], [-3.08, 5.31, 13.29], [-2.39, 3.02, 13.98], [-0.77, 6.15, 13.92], [-4.11, 4.97, 16.98], [0.77, 8.15, 16.98], [0.03, 6.11, 16.12], [2.97, 9.16, 16.17], [4.21, 7.26, 17.07], [-0.65, 4.13, 17.13], [-2.77, 7.49, 29.07], [-5.25, 6.24, 29.07], [1.57, 1.87, 27.19], [-3.39, 5.62, 27.13], [-2.77, 7.49, 25.15], [-5.25, 6.24, 25.15], [1.56, 1.87, 23.17], [-3.41, 5.63, 23.16], [-2.77, 7.51, 21.14], [-5.27, 6.26, 21.12], [1.39, 1.93, 18.88], [-3.29, 5.67, 19.22], [0.94, 6.24, 29.07], [-1.53, 4.99, 29.07], [-0.91, 6.86, 27.19], [0.33, 4.37, 27.13], [0.95, 6.24, 25.15], [-1.53, 4.99, 25.15], [-0.92, 6.87, 23.18], [0.33, 4.35, 23.18], [0.99, 6.22, 21.22], [-1.53, 5.01, 21.23], [-0.73, 6.84, 19.22], [0.32, 4.38, 19.31], [2.18, 9.99, 29.07], [-0.29, 8.74, 29.07], [0.33, 10.61, 27.19], [1.56, 8.11, 27.13], [2.19, 9.99, 25.15], [-0.29, 8.74, 25.15], [0.32, 10.62, 23.16], [1.57, 8.13, 23.17], [2.2, 10.02, 21.15], [-0.28, 8.75, 21.19], [0.42, 10.65, 19.13], [1.6, 8.11, 19.25], [-0.29, 2.49, 29.07], [3.42, 7.49, 29.07], [-2.15, 3.12, 27.19], [5.28, 6.86, 27.13], [-0.29, 2.49, 25.15], [3.42, 7.49, 25.15], [-2.15, 3.11, 23.18], [5.27, 6.85, 23.15], [-0.31, 2.47, 21.18], [3.41, 7.48, 21.17], [-2.19, 3.12, 19.15], [5.26, 6.86, 19.21], [4.66, 4.99, 29.07], [2.18, 3.74, 29.07], [2.81, 5.61, 27.19], [-2.15, 9.36, 27.13], [4.66, 4.99, 25.15], [2.18, 3.74, 25.15], [2.82, 5.6, 23.18], [-2.16, 9.36, 23.15], [4.64, 4.97, 21.09], [2.19, 3.71, 21.12], [2.72, 5.57, 18.94], [-2.17, 9.36, 19.13]], "relaxed_positions_A": [[2.35, 5.9, 6.77], [0.74, 2.77, 6.77], [0.12, 0.47, 7.54], [2.97, 3.6, 7.55], [-2.35, 7.44, 7.78], [-0.75, 10.56, 7.77], [2.35, 3.69, 9.91], [-5.45, 6.81, 9.91], [-0.05, 4.45, 10.31], [-3.05, 7.58, 10.31], [3.83, 5.2, 10.93], [-0.73, 8.32, 10.93], [-3.76, 7.62, 12.92], [0.67, 4.51, 12.78], [0.1, 2.18, 13.46], [3.04, 5.3, 13.2], [-2.26, 9.17, 13.9], [5.55, 6.18, 14.23], [2.45, 5.6, 15.45], [0.57, 2.47, 16.05], [-6.29, 6.47, 16.76], [2.81, 3.27, 16.02], [-2.58, 7.72, 17.6], [-1.71, 10.83, 17.31], [-3.84, 5.9, 6.77], [0.74, 9.02, 6.77], [0.12, 6.72, 7.54], [-3.22, 3.6, 7.55], [3.84, 7.44, 7.78], [-0.75, 4.31, 7.77], [2.35, 9.94, 9.91], [0.75, 6.81, 9.91], [-0.05, 10.69, 10.31], [3.14, 7.58, 10.31], [-2.37, 5.2, 10.93], [-0.73, 2.07, 10.93], [2.34, 7.78, 12.82], [0.81, 10.82, 13.29], [0.0, 8.42, 13.28], [-3.04, 5.3, 13.33], [-2.42, 3.02, 14.01], [-0.74, 6.12, 13.9], [-4.18, 5.2, 17.01], [0.6, 8.37, 17.07], [0.3, 6.26, 16.04], [2.48, 9.32, 15.95], [3.68, 7.79, 17.61], [-0.54, 4.41, 17.23], [-2.64, 7.67, 29.18], [-5.12, 6.42, 29.18], [1.7, 2.04, 27.3], [-3.26, 5.79, 27.24], [-2.64, 7.67, 25.26], [-5.12, 6.42, 25.26], [1.69, 2.03, 23.27], [-3.28, 5.81, 23.26], [-2.65, 7.67, 21.25], [-5.15, 6.43, 21.19], [1.5, 2.12, 19.09], [-3.23, 5.89, 19.25], [1.08, 6.42, 29.18], [-1.4, 5.17, 29.18], [-0.78, 7.04, 27.3], [0.46, 4.54, 27.24], [1.08, 6.42, 25.26], [-1.4, 5.17, 25.26], [-0.78, 7.05, 23.27], [0.45, 4.53, 23.28], [1.11, 6.41, 21.31], [-1.4, 5.22, 21.3], [-0.62, 7.04, 19.22], [0.52, 4.58, 19.38], [2.32, 10.17, 29.18], [-0.16, 8.92, 29.18], [0.46, 10.79, 27.3], [1.7, 8.29, 27.24], [2.32, 10.16, 25.26], [-0.16, 8.91, 25.26], [0.46, 10.8, 23.25], [1.71, 8.31, 23.26], [2.32, 10.23, 21.22], [-0.1, 8.9, 21.23], [0.49, 10.75, 19.11], [1.8, 8.26, 19.29], [-0.16, 2.67, 29.18], [3.55, 7.67, 29.18], [-2.02, 3.29, 27.3], [5.41, 7.04, 27.24], [-0.16, 2.67, 25.26], [3.56, 7.67, 25.26], [-2.03, 3.3, 23.26], [5.4, 7.02, 23.26], [-0.18, 2.66, 21.29], [3.55, 7.67, 21.28], [-1.98, 3.44, 19.31], [5.39, 7.05, 19.29], [4.79, 5.17, 29.18], [2.32, 3.92, 29.18], [2.94, 5.79, 27.3], [-2.02, 9.54, 27.24], [4.8, 5.17, 25.26], [2.32, 3.92, 25.26], [2.95, 5.78, 23.27], [-2.0, 9.52, 23.26], [4.79, 5.13, 21.23], [2.31, 3.89, 21.29], [2.92, 5.71, 19.2], [-2.05, 9.47, 19.36]], "largest_force_eV_per_A": 0.028}, "notes_on_the_results": {"warnings": ["The joined cell has rearranged, moving an atom of Se in CuSe₂ by 1.3 Å, and another search could end elsewhere.", "The crystals have begun to react or mix, and the values include that. These atoms have lost at least half of their shortest bonds to their own crystal, and are bonded to the other: 1 Se of CuSe₂ (from Cu to Pt)."]}, "run_times": ["structure search with the learned potential PET-MAD and D3 (108 atoms): 205 s on 16 vCPUs (AMD EPYC).", "r²SCAN+rVV10 relaxation of a slab in our DFT code, 5 runs (48 to 108 atoms): 43 to 1,206 s each on 16 vCPUs (AMD EPYC, Intel Xeon).", "r²SCAN+rVV10 single point of a slab in our DFT code, 5 runs (48 to 108 atoms): 25 to 327 s each on 16 vCPUs (AMD EPYC, Intel Xeon)."]}